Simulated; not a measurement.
{"formula": "SrRu3O9", "space_group": "P2_1/m", "property": "Bader charges", "method": {"name": "r²SCAN, with Bader's analysis of the density", "program": "our DFT code", "known_error": "In our tests on over 100 crystals, our DFT code's and VASP's mean charges of an element differed by 0.01 e in the median, and by about 0.3 e at most, in perchlorates, where our DFT code's match a calculation with all the electrons."}, "notes": ["Sites are numbered by element in the order of the structure's list, and are given only where an element's atoms differ by 0.05 e or more.", "A Bader charge is not an oxidation state: in a salt it's usually smaller, and in an alloy it also counts how the atoms share the space.", "Our own script averages the atoms' charges, and gives any maximum of the density on a bond between two like atoms of a non-metal or metalloid to those atoms.", "Electrons between the atoms, as in an electride, count as an atom's unless the density has a maximum there.", "The remaining notes are on the crystal's structure and ground state.", "A non-collinear magnetic order, of which none was calculated, may be lower.", "Without a U, r²SCAN can turn an insulating oxide or halide with moments into a metal.", "r²SCAN can give a metal moments that are too large, or that the real one lacks, and can choose the wrong order."], "caution": "The crystal's structure or ground state is in some doubt; see the notes after the results.", "structure": {"cell": {"a": 5.444, "b": 7.406, "c": 7.882, "beta": 94}, "sites": [["Sr", "2e", 0.0367, 0.25, 0.4384], ["Ru", "2a", 0, 0, 0], ["Ru", "4f", 0.4672, 0.0019, 0.6951], ["O", "2e", 0.0685, 0.25, 0.99], ["O", "2e", 0.3815, 0.25, 0.6828], ["O", "2e", 0.4478, 0.25, 0.301], ["O", "4f", 0.1646, 0.5472, 0.7913], ["O", "4f", 0.2829, 0.5361, 0.4736], ["O", "4f", 0.3012, 0.5372, 0.1244]], "relaxed_in": "r²SCAN", "starting_structure": "a calculated one from the Alexandria database"}, "values": {"mean_charges_e": {"Sr": 1.66, "Ru": 2.2, "O": -0.92}, "charges_of_unlike_sites_e": {"O1": -0.83, "O2": -0.93, "O3": -0.96, "O4": -0.94, "O5": -1.03, "O6": -0.81}, "mean_basin_volumes_Å3": {"Sr": 15.5, "Ru": 9.8, "O": 12.6}}, "ground_state": {"method": "r²SCAN", "program": "our DFT code", "energy_above_hull_meV_per_atom": 53, "magnetic_order": "antiferromagnetic"}, "notes_on_the_results": {"notes": ["The remaining notes are on the crystal's structure and ground state.", "The ground state leaves out spin–orbit coupling, which is strong on Ru, and can change or remove the moments, and with them the order and any gap."]}, "run_times": {"this_property": ["Our DFT code, r²SCAN single point with Bader charges (52 atoms, 160 k-points, spin-polarised): 2.8 min on 16 vCPUs (AMD EPYC)."]}}